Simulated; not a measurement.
{"formula": "K2Co3AcF12", "space_group": "R-3", "property": "magnetic ground state among collinear orders", "method": {"name": "r²SCAN+U (U = 2.3 eV on Co)", "program": "dft", "known_error": "On oxides and halides with a U in our tests, it told rightly whether a magnet has a net moment or is an antiferromagnet in 158 of 184, missed measured ordered moments by 0.3 μB on average, and gave an order to 10 of 11 that really have none."}, "notes": ["The moments are spins alone, and a site's is that within a sphere whose radius is about 0.4 of its atom's shortest bond.", "A label such as F2 counts that element's sites, in the structure's order.", "The values with spin–orbit coupling rest on a further run, with no atom moved and the spins started along c. All the others leave it out.", "With a U, an order of the d orbitals can distort a crystal far more than it really does."], "caution": "Some of these results are doubtful; see the notes after them.", "values": {"magnetic_order": "ferromagnetic", "kind_of_order_is_decided_in_this_method": false, "net_moment_μB_per_formula_unit": 10.0, "magnetisation_T": 0.43, "site_moments_μB": {"Co": 2.83, "F2": 0.09, "F1": 0.06}, "spin_polarisation_at_fermi_level_percent": -100, "whole_band_gap_of_the_insulating_spin_eV": 5.74, "with_spin_orbit": {"sizes_of_spin_moments_μB": {"Co": 2.82}, "net_spin_moment_μB_per_formula_unit": 9.99}, "without_it_on_the_same_k_points": {"sizes_of_spin_moments_μB": {"Co": 2.83}, "net_spin_moment_μB_per_formula_unit": 10.0}, "list_of_orders": [{"order": "spins opposed in none of the Co–Co pairs at 3.76 Å, all at 5.93 Å and none at 6.52 Å", "energy_meV_per_magnetic_atom": 0.0}, {"order": "parallel spins", "energy_meV_per_magnetic_atom": 0}, {"order": "spins opposed in 2/3 of the Co–Co pairs at 3.76 Å, 2/3 at 5.93 Å and 2/3 at 6.52 Å", "energy_meV_per_magnetic_atom": 5.6}, {"order": "spins opposed in 2/3 of the Co–Co pairs at 3.76 Å, 1/3 at 5.93 Å and 1/3 at 6.52 Å", "energy_meV_per_magnetic_atom": 6.1}]}, "structure": {"cell": {"a": 7.524, "c": 16.551}, "sites": [["K", "6c", 0, 0, 0.3862], ["Co", "9d", 0.5, 0, 0.5], ["Ac", "3a", 0, 0, 0], ["F", "18f", 0.0387, 0.5157, 0.3833], ["F", "18f", 0.0857, 0.5444, 0.8063]], "relaxed_in": "r²SCAN+U (U = 2.3 eV on Co)", "starting_structure": "a calculated one from the Alexandria database"}, "ground_state": {"method": "r²SCAN+U", "program": "dft", "energy_above_hull_meV_per_atom": 66}, "notes_on_the_results": {"notes": ["By their coarse meshes of k-points, the list's energies can be several meV off.", "The polarisation is averaged over about 0.1 eV, and is negative since it favours the minority spin.", "The crystal's structure is within 0.1 Å of space group R-3m.", "The crystal's relaxation began in space group R-3m with 18 atoms in the primitive cell, and didn't keep that symmetry.", "The magnetic order is undecided, since the lowest states are too close to rank with confidence. One of them has opposed spins and no net moment, and the values are for another.", "No state is clearly lower than this one, of those found from six collinear starts. The list's distances and energies, per Co, are from rougher runs with fewer k-points, on the structure relaxed from parallel spins. With the full k-points, and relaxed only where that promised a gain, the best other state lies 0.1 meV per Co lower. That is so slight that parallel spins are shown by convention. The list leaves out further states, from +6.5 up.", "The electrons with a U may settle in several states, and this is the lowest that a search found in this cell. The orbitals with a U have less symmetry than the starting structure, and the atoms were free to follow.", "The ground state's Fermi level lies about 0.2 eV above a gap of about 0.7 eV, with 2 electrons between them for every 18 atoms, and about 0.2 eV below a gap of about 2.6 eV, with 1 hole between them for every 18 atoms. It is a half-metal, with its gap in the majority spin.", "The crystal comes out as a metal with its U, which suits insulators: a U favours moments, and an order of charges or orbitals that would open a gap can be missed."]}}